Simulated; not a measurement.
{"formula": "AgScSeS", "space_group": "R3m", "property": "band gap", "method": {"name": "HSE06, without phonons or spin–orbit coupling, but for the values that name the coupling", "program": "dft", "known_error": "In our tests on 80 compounds of Cu or Ag, HSE06 missed the measured gap by 0.35 eV on average, and was usually too narrow."}, "notes": ["Coordinates of k are in the reciprocal axes of the conventional cell."], "structure": {"cell": {"a": 3.856, "c": 20.85}, "sites": [["Ag", "3a", 0, 0, 0], ["Sc", "3a", 0, 0, 0.1557], ["Se", "3a", 0, 0, 0.4111], ["S", "3a", 0, 0, 0.8835]], "relaxed_in": "r²SCAN", "starting_structure": "a calculated one, made by putting other elements into a structure from the Materials Project or the Crystallography Open Database and relaxing it with the learned potential PET-OMat"}, "values": {"band_gap_eV": 1.94, "gap_type": "indirect", "valence_top_at": "Γ", "conduction_bottom_at": "zone-boundary point k = (0, 0.5, 1)", "least_direct_gap_eV": 2.75, "least_direct_gap_at": "Γ", "band_gap_with_spin_orbit_eV": 1.84}, "ground_state": {"method": "r²SCAN", "program": "dft", "energy_above_hull_meV_per_atom": 16, "band_gap_eV": 1.34, "magnetic_order": "none"}, "notes_on_the_results": {"notes": ["The gap with spin–orbit coupling is HSE06's, less the 0.10 eV that the coupling takes from the gap in r²SCAN on this structure."]}, "run_times": {"this_property": ["HSE06 single point with band energies (4 atoms, 196 k-points, bands at 3 k-points): 16 s on 16 vCPUs (Intel Xeon).", "r²SCAN+SOC single point with band energies (4 atoms, 108 k-points, with a search for the band edges over many further k-points): 9 s on 16 vCPUs (AMD EPYC).", "Together these used 6.7 vCPU-minutes.", "Of these, the runs added for a study of the band edges with spin–orbit coupling (methods run: r²SCAN+SOC) used 2.4 vCPU-minutes.", "A calculation may also rest on runs that weren't added for it."]}}